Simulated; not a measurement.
{"formula": "MnTaV2O8", "space_group": "Cmmm", "property": "surface energy and work function", "of": {"face": "(0 1 0)", "termination": "2 O, with MnTaV2O4 at 1.24 Å beneath it as cut"}, "method": {"name": "r²SCAN on a slab", "program": "dft", "known_error": "In our r²SCAN tests on four faces of Fe and Ni, work functions were 0.25 to 1.0 eV too low, and Fe's mean surface energy matched measurement; other magnets' are untested."}, "notes": ["The slab was started in the crystal's magnetic order, and no other was tried at the face.", "The surface stress is rough: in our test on one face of a metal, it went from 0.8 to 1.9 N/m with the mesh and the thickness.", "The moments are sizes, for each element's outermost atoms, however deep those lie. Each is within a sphere whose radius is about 0.4 of its atom's shortest bond, so a change in that bond at the face changes the value by that alone.", "The cut breaks 5.1 Mn–O (1.95 Å) and 5.1 Ta–O (1.95 Å) bonds per nm², for the two new faces together.", "In r²SCAN+U (U = 1.7 eV on Mn and 1 eV on V) the crystal has a gap of 0.41 eV. Here it's relaxed and cut without the U, which our slabs keep only for closed shells, or for magnets with a clear gap. The slab's d or f electrons may still have settled in other orbitals than the crystal's, which isn't checked directly.", "The slab's atoms weren't shaken in DFT, so any distortion that orders the orbitals at the face may have been missed. In our tests with a U on six faces whose ions have a choice of orbitals, shaking lowered two surface energies, by 12 and 23%.", "The slab is bare and stoichiometric. A learned potential (PET-OMat) chose its cut and starting positions, from which r²SCAN relaxed it. A reconstruction may have been missed, and no other thickness was tried.", "The values leave out spin–orbit coupling.", "The remaining notes are on the crystal's structure and ground state.", "r²SCAN can choose the wrong magnetic order, or give one to a crystal that really has none."], "caution": "The crystal's structure or ground state is in some doubt; see the notes after the results.", "structure": {"cell": {"a": 6.416, "b": 6.389, "c": 6.057}, "sites": [["Mn", "2a", 0, 0, 0], ["Ta", "2d", 0, 0, 0.5], ["V", "4l", 0, 0.5, 0.243], ["O", "4i", 0, 0.3055, 0], ["O", "4j", 0, 0.3058, 0.5], ["O", "8o", 0.2062, 0, 0.2559]], "relaxed_in": "r²SCAN", "starting_structure": "a calculated one from the Alexandria database", "slab": {"atoms": 96, "thickness_A": 12.8, "surface_cell": {"a": 6.06, "b": 12.83, "gamma": 90.0}}}, "values": {"surface_energy_J_per_m2": 0.61, "work_function_eV": 5.44, "tensile_surface_stress_averaged_over_directions_N_per_m": 1.6, "outer_atoms_move_out_from_slab_middle_A": {"O": {"least": 0.08, "greatest": 0.33}}, "moment_within_spheres_of_topmost_atoms_μB": {"Mn": 3.87, "V": {"least": 0.28, "greatest": 0.66}}, "their_moment_within_spheres_in_the_crystal_μB": {"Mn": 3.3, "V": 0.9}}, "ground_state": {"method": "r²SCAN", "program": "dft", "energy_above_hull_meV_per_atom": 37, "magnetic_order": "ferromagnetic"}, "notes_on_the_results": {"notes": ["Relaxing doubles the face's cell.", "The remaining notes are on the crystal's structure and ground state.", "Without a U, the gap in r²SCAN of a compound with moments on an open d shell can be several times too narrow."]}, "run_times": {"this_property": ["The learned potential PET-OMat, first guess at the structure, which DFT may not use (12 atoms): 7 s on 4 vCPUs (AMD EPYC).", "The learned potential PET-OMat, screening and relaxations of candidate slabs, 3 runs (at most 96 atoms): from 72 s (1 face) to 6.5 min (13 faces) on 16 vCPUs, summing to 10 min.", "r²SCAN relaxation in a fixed cell, 3 runs (spin-polarised, cell with vacuum): from 2.2 min (48 atoms, 36 k-points, 8 steps) to 23 min (96 atoms, 18 k-points, 15 steps) on 16 vCPUs, summing to 30 min.", "r²SCAN single point, 6 runs (spin-polarised): from 31 s (24 atoms, 810 k-points) to 14 min (96 atoms, 45 k-points, cell with vacuum) on 16 vCPUs, summing to 22 min.", "Together these used 17 vCPU-hours.", "These runs were for 3 cuts of its faces together."]}}